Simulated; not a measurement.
{"formula": "Sr2CeTi2O7", "space_group": "I4/mmm", "property": "relaxed structure and formation energy", "method": {"name": "r²SCAN+U (U = 1 eV on Ce and 1.4 eV on Ti)", "program": "dft", "known_error": "On oxides and halides of Ce and uranium in our tests, it missed measured formation enthalpies by 0.04 eV per atom on average."}, "notes": ["A learned potential took the relaxation's first steps, and DFT finished it. No distortion of lower symmetry was looked for, except any that an order of spins or orbitals brings, so the crystal may be unstable against one.", "The hull is built from a list of measured and predicted phases of these elements, in the same method. Most of those were relaxed by a learned potential and then loosely by DFT, which in a few left the potential's cell as it was.", "The energies of the metals with a U, and of O₂, F₂ and Cl₂, each have a shift that is fitted to measured formation enthalpies.", "The states at the Fermi level are averaged over about 0.1 eV.", "A label such as O1 counts that element's sites, in the structure's order.", "The formation energy is relative to fcc Sr (ferromagnetic in r²SCAN, unlike the real metal; the moments lower that metal by about 8 meV per Sr atom), Ce's fitted energy, Ti's fitted energy and O₂'s fitted energy.", "Our list of phases has no other structure of this formula, so none was compared.", "The electrons with a U may settle in several states, and this is the lowest that a search found in this cell. The moment on Ce is the spin alone, without the orbital moment, which opposes the spin and is usually larger.", "r²SCAN+U can choose the wrong magnetic order, or give one to a crystal that really has none."], "caution": "Some of these results are doubtful; see the notes after them.", "values": {"formation_energy_eV_per_atom": -3.424, "energy_above_hull_meV_per_atom": 27, "band_gap_eV": 0.0, "states_at_fermi_level_per_eV_per_atom": 0.21, "unenhanced_sommerfeld_coefficient_mJ_per_K2_per_mol_of_atoms": 0.49, "density_g_per_cm3": 5.55, "volume_Å3_per_atom": 13.05, "magnetic_order": "antiferromagnetic", "kind_of_order_is_decided_in_this_method": true, "net_moment_μB_per_formula_unit": 0.0, "dimensions_of_bonding": 3, "is_polar": false, "nearest_neighbours_Å": {"Ti–O": 1.95, "Sr–O": 2.46, "Ce–O": 2.7}, "neighbours": {"Sr": "9 O (1 at 2.46, 4 at 2.71 and 4 at 2.79 Å)", "Ce": "12 O (8 at 2.70 and 4 at 2.78 Å) [CeO₁₂ cuboctahedron]", "Ti": "6 O (1 at 1.95, 4 at 1.97 and 1 at 1.99 Å) [TiO₆ octahedron, angles 86 to 94°]", "O1": "2 Ti at 1.99 Å (180° apart) and 4 Ce at 2.78 Å", "O2": "1 Ti at 1.95 Å and 5 Sr (1 at 2.46 and 4 at 2.79 Å)", "O3": "2 Ti at 1.97 Å (172° apart), 2 Ce at 2.70 Å and 2 Sr at 2.71 Å"}, "shortest_distances_of_other_pairs_Å": {"Sr–Ti": 3.27, "Ce–Ti": 3.42, "Sr–Ce": 3.71, "Sr–Sr": 3.87, "Ce–Ce": 3.94, "Ti–Ti": 3.94}, "lowest_mixture_of_other_formulas": [{"formula": "Sr2TiO4", "space_group": "I4/mmm", "share_of_atoms": 0.583, "formation_energy_eV_per_atom": -3.37, "structure_is_from": "the Materials Project"}, {"formula": "CeTiO3", "space_group": "Pnma", "share_of_atoms": 0.417, "formation_energy_eV_per_atom": -3.563, "structure_is_from": "OQMD"}], "energy_above_that_mixture_meV_per_atom": 27}, "structure": {"cell": {"a": 3.937, "c": 20.211}, "sites": [["Sr", "4e", 0, 0, 0.1835], ["Ce", "2a", 0, 0, 0], ["Ti", "4e", 0, 0, 0.4016], ["O", "2b", 0, 0, 0.5], ["O", "4e", 0, 0, 0.3053], ["O", "8g", 0, 0.5, 0.0916]], "relaxed_in": "r²SCAN+U (U = 1 eV on Ce and 1.4 eV on Ti)", "before_relaxation": {"source": "a calculated one, made by putting other elements into a structure from the Materials Project or the Crystallography Open Database and relaxing it with the learned potential PET-OMat", "space_group": "I4/mmm", "cell": {"a": 3.937, "c": 20.492}, "sites": [["Sr", "4e", 0, 0, 0.1845], ["Ce", "2a", 0, 0, 0], ["Ti", "4e", 0, 0, 0.4029], ["O", "2b", 0, 0, 0.5], ["O", "4e", 0, 0, 0.3057], ["O", "8g", 0, 0.5, 0.0921]]}}, "notes_on_the_results": {"notes": ["Through its 9 O, Sr shares faces with 4 Sr, 1 Ce and 4 Ti, edges with 4 Sr, and corners with 4 Sr, 4 Ce and 1 Ti. Through its 12 O, Ce shares faces with 2 Sr, 4 Ce and 8 Ti, and corners with 8 Sr and 4 Ce. Through its 6 O, Ti shares faces with 4 Sr and 4 Ce, and corners with 1 Sr and 5 Ti (Ti–O–Ti 172 to 180°).", "In its magnetic order, a distortion strains the crystal by up to 0.4%, which is averaged out in the structure that is given.", "Occupations of the f and d shells' natural orbitals, out of 1 for each spin, with U = 1 eV on Ce and 1.4 eV on Ti: Ce, majority 0.99, 0.05, 0.02 × 3, 0.01 × 2 and minority 0.02 × 3, 0.01 × 4; Ti, majority 0.54, 0.28, 0.25, 0.16, 0.15 and minority 0.27, 0.25, 0.16, 0.15 × 2.", "Its Fermi level lies about 0.9 eV above a gap of about 0.8 eV, with 2 electrons between them for every 24 atoms.", "The crystal comes out as a metal with its U, which suits insulators: a U favours moments, and an order of charges or orbitals that would open a gap can be missed."]}, "run_times": {"relaxation_and_ground_state": ["r²SCAN+U single point, 9 runs: from 15 s (12 atoms, 243 k-points, light settings) to 3.0 min (12 atoms, 243 k-points, spin-polarised, light settings) on 4 vCPUs (Intel Xeon), summing to 7.7 min.", "r²SCAN+U single point, 9 runs (24 atoms, spin-polarised): from 23 s (100 k-points, light settings) to 3.0 min (400 k-points) on 16 vCPUs (Intel Xeon), summing to 10 min.", "r²SCAN+U search for the lowest filling of the orbitals, 2 runs (spin-polarised, light settings): 32 s (24 atoms, 10 k-points) and 2.5 min (12 atoms, 25 k-points) on 4 vCPUs (Intel Xeon).", "r²SCAN+U relaxation, 6 runs (spin-polarised): from 1.8 min (12 atoms, 560 k-points, 4 steps) to 4.7 min (12 atoms, 800 k-points, 5 steps) on 16 vCPUs (Intel Xeon), summing to 18 min.", "r²SCAN+U single point with band energies (24 atoms, 400 k-points, bands at 225 k-points, spin-polarised): 3.4 min on 16 vCPUs (Intel Xeon).", "Together these used 9.1 vCPU-hours."]}}